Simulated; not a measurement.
{"formula": "K2PbCl4", "space_group": "Pbam", "property": "orbital make-up of the electronic states", "method": {"name": "r²SCAN+rVV10, with Löwdin's projections of the states", "program": "our DFT code", "known_error": "In our tests on 61 crystals, our DFT code and VASP agreed within 0.05 eV on a centre and 1 point on a share nine times in ten, but another choice of orbitals often changes a share by 10 to 60% of itself, and typically moves a centre by 0.1 eV, or by 0.3 for an early metal's d and 0.7 for a metal's p."}, "notes": ["Our DFT code projects the states on free atoms' orbitals, made orthogonal by Löwdin's method, and our own script averages over energy, so counts and shares are approximate.", "A shell's centre is the mean energy of the middle 80% of its filled states, over all its element's atoms, and its marks are the means around their 10% and 90% points. Its count includes its share of the bonds, so a formally empty shell has one too.", "Energies are from the valence-band top, and states are counted down to −17 eV. A shell may have gaps between its marks, so its centre is a mean and needn't be a level. Weight in a distant band can pull a mark far out, and the centre too.", "The shares of the highest filled and the lowest empty state are means over any states that are degenerate with them. Those within 0.3 eV can differ, since a flatter band nearby can outweigh that state.", "The rest of the states lies in shells that aren't named, such as most elements' outer s, or in no orbital, as between the atoms. Most metals' empty p shells aren't projected on, so their neighbours' counts and shares take in part of that weight.", "These states are calculated without spin–orbit coupling, which would split Pb 6p.", "The remaining notes are on the crystal's structure and ground state.", "Without spin–orbit coupling, the gap in r²SCAN+rVV10 of a halide of Tl or Pb is typically about 10% too narrow.", "With spin–orbit coupling a gap in r²SCAN+rVV10 is usually too narrow, so it needn't be nearer the real one than the gap without."], "values": {"filled_shells": {"K 3p": {"electrons_per_atom": 6.0, "centre_eV": -11.9, "lower_mark_eV": -12.0, "upper_mark_eV": -11.8}, "Pb 6s": {"electrons_per_atom": 2.0, "centre_eV": -5.93, "lower_mark_eV": -7.4, "upper_mark_eV": -0.3}, "Pb 6p": {"electrons_per_atom": 1.2, "centre_eV": null, "lower_mark_eV": null, "upper_mark_eV": -2.2}, "Cl 3p": {"electrons_per_atom": 5.6, "centre_eV": -1.77, "lower_mark_eV": -2.7, "upper_mark_eV": -1.0}}, "shares_within_0.3_eV_of_the_valence_band_top_percent": {"Cl 3p": 79, "Pb 6s": 19, "the rest": 1}, "shares_within_0.3_eV_of_the_conduction_band_bottom_percent": {"Pb 6p": 78, "Cl 3p": 8, "the rest": 15}, "shares_of_the_highest_filled_state_percent": {"Cl 3p": 80, "Pb 6s": 19, "the rest": 1}, "shares_of_the_lowest_empty_state_percent": {"Pb 6p": 75, "Cl 3p": 6, "the rest": 19}}, "structure": {"cell": {"a": 7.739, "b": 12.482, "c": 4.423}, "sites": [["K", "4g", 0.0838, 0.3157, 0], ["Pb", "2b", 0, 0, 0.5], ["Cl", "4g", 0.2361, 0.0486, 0], ["Cl", "4h", 0.14, 0.7892, 0.5]], "relaxed_in": "r²SCAN+rVV10", "starting_structure": "a calculated one from the Alexandria database"}, "ground_state": {"method": "r²SCAN+rVV10", "program": "our DFT code", "energy_above_hull_meV_per_atom": 14, "magnetic_order": "none"}, "notes_on_the_results": {"notes": ["Part of Pb 6p lies far down, among the s bands, which pull its lower mark down to −14.1 eV, and can pull its centre too, which comes out at −4.22 eV, so neither is given as a value.", "The highest energy at which K 3p holds most of the states is −11.69 eV, and the next band begins 4.65 eV above that."]}, "run_times": {"this_property": ["Our DFT code, r²SCAN+rVV10 single point with density of states (14 atoms, 72 k-points, 455-point k-mesh for the density of states): 45 s on 16 vCPUs (Intel Xeon)."]}}